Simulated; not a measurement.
{"formula": "Mg5Pt6Zn", "space_group": "Immm", "property": "plasma frequency and Fermi velocity", "method": {"name": "r²SCAN", "program": "The DFT code and BoltzTraP2 26.3.1", "known_error": "In our tests on 28 metals, its plasma frequencies missed the measured ones by 13% in the median and were mostly too high, most of all in the magnets Fe and FeSn, at 1.7 and 2.6 times the measured."}, "notes": ["BoltzTraP2 interpolated the bands from 4098 irreducible k-points. The sums over the Fermi surface are at 300 K, without spin–orbit coupling. The plasma frequency is Drude's, unscreened. All electrons are taken to have one mean free path λ, which isn't calculated. Correlations that make electrons heavier are left out."], "caution": "The crystal's structure or ground state is in some doubt; see the notes after the results.", "values": {"plasma_frequency_eV": 6.96, "rms_fermi_velocity_1e5_m_per_s": 10.1, "resistivity_times_mean_free_path_1e-16_ohm_m2": 10.6, "lowest_plasma_frequency_eV": 5.48, "highest_plasma_frequency_eV": 7.67, "resistivity_times_mean_free_path_along_best_axis_1e-16_ohm_m2": 8.57, "resistivity_times_mean_free_path_along_worst_axis_1e-16_ohm_m2": 19.1}, "structure": {"cell": {"a": 4.515, "b": 5.972, "c": 13.535}, "sites": [["Mg", "2a", 0, 0, 0], ["Mg", "4i", 0, 0, 0.3306], ["Mg", "4j", 0.5, 0, 0.1666], ["Pt", "4h", 0, 0.2443, 0.5], ["Pt", "8l", 0, 0.2531, 0.1637], ["Zn", "2d", 0.5, 0, 0.5]], "relaxed_in": "r²SCAN", "starting_structure": "a calculated one from the Alexandria database"}, "ground_state": {"method": "r²SCAN", "program": "dft", "energy_above_hull_meV_per_atom": 28, "magnetic_order": "none"}, "notes_on_the_results": {"notes": ["The plasma frequency is 7.67 eV along a, 7.53 along c and 5.48 along b, with a root mean square of 6.96. On their own k-mesh, these sums have 0.28 states per eV and atom at the Fermi level.", "The resistivity times λ is 8.57 × 10⁻¹⁶ Ω m² along a, 8.81 along c and 19.1 along b, with a harmonic mean of 10.6.", "The remaining notes are on the crystal's structure and ground state.", "Another structure of this formula, one built by analogy with a form of Mg₅Pt₆Cd, in space group Cmmm, lies 27 meV per atom below the crystal."]}, "run_times": {"this_property": ["r²SCAN single point with band energies, 13 runs (12 atoms, 240 k-points): from 4 s (bands at 77 k-points) to 29 s (bands at 1,025 k-points) on 16 vCPUs, summing to 4.0 min.", "BoltzTraP2, band interpolation and Boltzmann transport, 4 runs (12 atoms, 7 bands): from 12 s (454 irreducible k-points) to 19 s (1,331 irreducible k-points) on 4 vCPUs (AMD EPYC), summing to 60 s.", "BoltzTraP2, band interpolation and Boltzmann transport (12 atoms, 7 bands, 4,098 irreducible k-points): 66 s on 32 vCPUs (Intel Xeon).", "Together these used 1.7 vCPU-hours."]}}